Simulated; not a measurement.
{"formula": "Mg3TiPt4", "space_group": "Pmma", "property": "optical response and colour of a metal", "method": {"name": "r²SCAN", "program": "dft", "known_error": "In our tests on 21 metals, its reflectance near 633 nm missed the measured one by 4 percentage points in the median, but by 19 to 28 in copper, TiN and AuAl₂, and in an earlier test by 38 in VN."}, "notes": ["The spectrum is that of independent particles, without local fields or spin–orbit coupling. The free electrons' damping isn't calculated, but taken as 0.1 eV. The transitions between bands are smeared by 0.1 eV, and their lifetimes, which would smooth peaks and dips, are left out.", "A reflectance is a flat surface's at normal incidence, and the colour is that of its mirror reflection in daylight. They and ε are means over polarisations. The film is free-standing and has that mean ε, and the sunlight is AM1.5G. The sphere is far smaller than the wavelength, and a value for a range is a mean over photon energy. The dip is the lowest clear local minimum from 390 to 750 nm, and its place is only rough.", "The lowest plasmon is taken as the first energy at which ε₁ rises through zero with an ε₂ under 2, or under 5 if that zero is sharp. The strongest peak of energy loss can lie far higher. Over 8 eV ε₁ often grazes zero, so the plasmon can be many eV wide, and another zero could have counted. Its energy hasn't been tested against measurement."], "caution": "The crystal's structure or ground state is in some doubt; see the notes after the results.", "structure": {"cell": {"a": 9.153, "b": 5.851, "c": 4.634}, "sites": [["Mg", "2a", 0, 0, 0], ["Mg", "2e", 0.25, 0, 0.4342], ["Mg", "2f", 0.25, 0.5, 0.4371], ["Ti", "2b", 0, 0.5, 0], ["Pt", "4h", 0, 0.2528, 0.5], ["Pt", "4k", 0.25, 0.2526, 0.9285]], "relaxed_in": "r²SCAN", "starting_structure": "a guess, made by putting other elements into another crystal's structure, and relaxing or resizing it with learned potentials"}, "values": {"unscreened_plasma_energy_of_free_electrons_eV": 4.31, "least_unscreened_plasma_energy_over_polarisations_eV": 3.55, "polarisation_of_plasmon_and_onset": "along a", "lowest_plasmon_eV": 14.74, "interband_onset_eV": null, "reflectance_percent": {"450 nm": 60, "550 nm": 60, "633 nm": 58, "650 nm": 57}, "permittivity_at_633_nm": {"ε1": -0.69, "ε2": 25}, "dip_in_reflectance": {"wavelength_nm": 670, "reflectance_percent": 56}, "interband_ε2": {"0.5 eV": 44, "0.75 eV": 56, "1 eV": 51, "1.25 eV": 34, "1.5 eV": 26, "2 eV": 25, "3 eV": 13, "5 eV": 7.3}, "plasmonic_quality_−ε1/ε2_at_633_nm": 0.03, "colour_CIELAB": {"L*": 82, "a*": -2, "b*": 0, "C*": 2}, "sunlight_absorbed_by_an_opaque_piece_percent": 37, "daylight_through_a_10_nm_film_percent": 18, "width_of_hyperbolic_range_eV": 0.0, "absorption_of_a_small_sphere_in_water_um2_per_um3": {"400 to 700 nm": 14, "700 to 1350 nm": 4.7}, "mean_interband_ε2_from_800_to_2500_nm": 43}, "ground_state": {"method": "r²SCAN", "program": "dft", "energy_above_hull_meV_per_atom": 5, "magnetic_order": "none"}, "notes_on_the_results": {"notes": ["The free electrons' plasma energy is 4.31 eV (4.8 along a, 3.6 along b and 4.5 along c). The plasmon is given for light polarised along a, where the crystal conducts best. That polarisation's ε₁ first rises through zero at 9.00 eV, but with an ε₂ of 2.4 that is too damped to count as a plasmon. With such a loss a zero counts only if its width is under a fifth of its energy, and this one's width is 4.89 eV. The lowest zero that is sharp, or has little loss, is the plasmon at 14.74 eV.", "Up to 8 eV, the mean ε₂ of the transitions between bands has a local peak of 58 at 0.8 eV. For light polarised along a, the ε₂ of the transitions between bands is already over 1 at 0.3 eV, the lowest energy that is looked at, so no onset is given. A clear window, in which it stays under 1 just above the plasmon, is looked for only where the plasmon lies under 5 eV.", "At 633 nm, by axis, ε is −1.8 + 27i along a, 3.3 + 21i along b and −3.6 + 28i along c. Depending on the polarisation, it reflects 60% along a, 52% along b and 61% along c, a contrast of 9 points.", "The absorption of a small sphere of it in water has no strong, clear peak between 0.5 and 5 eV, but rises to 72 μm² per μm³ by 5 eV. The sphere's plasmon needs ε₁ near −3.5 and a small ε₂.", "From 1.77 eV to 2.15 eV, ε₁ is negative for one polarisation and positive for another, and that is the widest of several such stretches. But to count as hyperbolic it has to be larger in size than ε₂ in both, and no such range is 0.05 eV wide. Within that stretch it comes nearest at 1.99 eV, where ε is −2.1 + 27i along a, 3.3 + 21i along b and −4.3 + 27i along c.", "The remaining notes are on the crystal's structure and ground state.", "Learned potentials relaxed some other structures of this formula and put them higher, and DFT didn't calculate them, so one may still be lower."]}, "run_times": {"this_property": ["r²SCAN single point with independent-particle optics (16 atoms, 240 k-points, 120-point k-mesh for the optics, 241 bands, k·p interpolation between the k-points): 4.5 min on 4 vCPUs (Intel Xeon)."]}}